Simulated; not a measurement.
{"step": "Al(acac)(CH3)* → Al(CH3)* + acac*", "abbreviations": {"acac": "acetylacetonate, C5H7O2"}, "face": "Rh(100)", "about": "Part of a network of reactions for the thermal atomic layer deposition of Rh on itself. The slab was cut from the crystal at rev-vdW-DF2's lattice (a = 3.811 Å), and is 7.6 Å thick, with its lowest 60% of atoms held. In rev-vdW-DF2 its surface energy is 14% above that of the lowest face that was tried, (111). In rev-vdW-DF2's tests of this slab with Cl, CO and an adatom, a finer k-mesh than the energies' moved an energy of adsorption by up to 0.01 eV (0.6%), a wider cell (where the site was the same) by 0.007 eV (0.4%), and more held layers by 0.02 eV (1.1%), where the percentages are of those energies' mean size.", "method": "Plane-wave PAW DFT in our DFT code. rev-vdW-DF2 made the structures and vibrations, from starts that learned potentials proposed, and r²SCAN+rVV10, optB88-vdW and RPBE are single points on those structures. optB88-vdW is close kin to rev-vdW-DF2, so their agreement shows little, and RPBE has no dispersion, so it binds large fragments too weakly. A star marks what is adsorbed. Each fragment is alone in its cell on a clean face, where a film that grows is crowded and rough. Energies are electronic, with no zero-point energy unless they say so. The slab is Rh80, with its lowest 48 atoms held, in a cell of 1.16 nm² by 25 Å, with a dipole correction. Its k-mesh is 2×2 shifted for structures and 3×3 for energies, which are extrapolated from a Gaussian smearing of 0.2 eV. Each energy had a search for lower electronic states. rev-vdW-DF2's also tested for a magnet, and the other methods have spin only where it found one. Wavenumbers are with the slab held still, so by the reduced mass the stretch of a bond to one of its atoms is too low, by up to about half where that atom is much the lighter. Reactants and products are each at their lowest found, and apart, from runs that aren't among those timed here. Atoms count as bonded within 1.22 times the sum of their covalent radii plus 0.1 Å, and hollows of different stacking aren't told apart.", "search": "The learned potential PET-MAD began 32 scans, and refined the lowest, which it also tried at 24 other places. Another learned potential climbed from 32 copies of the lowest tops. DFT tried 2 of the lowest paths, and a lower one may exist. Moves between sites and conformers are taken to be faster than the step. One calculator jumped between all these structures, which is the likely cause of any warning on its trajectory's energy.", "known_errors": ["Against 15 barriers of small molecules on Ru, Rh, Ir and NiAl, derived from measurements (three are those of functionals that match molecular beams, one of them RPBE), the mean absolute error was 0.41 eV (46% of the mean size) in rev-vdW-DF2, 0.50 (55%) in r²SCAN+rVV10, 0.35 (39%) in optB88-vdW and 0.16 (18%) in RPBE. On average rev-vdW-DF2 put the 7 from the gas 0.56 eV (77%) too low, the 5 splittings on the surface 0.29 eV (31%) too low and the 3 recombinations 0.28 eV (22%) too high. In rev-vdW-DF2, 29 differences between them of over 0.2 eV (0.87 on average) were 58% off, and 86% had the right sign. So rev-vdW-DF2 missed our pass mark (0.2 eV and 25%, with differences under 50% off and 85% right in sign). RPBE met it. Trends between faces are barely tested. No measured case had a halogen, a precursor or a large ligand, or was on Mo or a silicide.", "In all 26 whole reactions that were checked against tabulated enthalpies (of metal halides, carbonyls and RuO₄), all four methods put the way from the gaseous precursor to the film too far uphill, by a mean 1.6 to 1.9 eV a molecule (47% to 57% of the mean size). Their spread doesn't show this error, and how it's shared among the steps is unknown.", "A random 162 steps were searched again on PET-MAD alone, about three times as hard and from another seed. In rev-vdW-DF2 its top was over 0.1 eV lower (about 14% of a typical barrier) in 24, and that much higher in 11. Only 10 of the lower ones were converged saddles that lead to the products, and those were at most 0.5 eV lower.", "As a test of the program alone, VASP made r²SCAN+rVV10 single points on the same structures for 1099 steps of smaller fragments without spin. Its barriers differed from our DFT code's by a mean 0.004 eV (0.6% of their mean size), and by at most 0.03."], "outcome": "The top is a saddle that was converged on DFT's forces, with a negative curvature along its mode. DFT relaxations from its two sides gave the structures before and after it. Those could stop at 0.05 eV/Å, so either may be a shelf and no true minimum.", "top_above_the_reactants_eV": {"rev-vdW-DF2": 1.14, "r²SCAN+rVV10": 1.24, "optB88-vdW": 1.17, "RPBE": 0.99, "range": "0.25 eV, 22% of their mean size (0.10 eV without RPBE)"}, "reaction_energy_eV": {"rev-vdW-DF2": 0.59, "r²SCAN+rVV10": 0.62, "optB88-vdW": 0.67, "RPBE": 0.39, "range": "0.28 eV, 49% of their mean size (0.08 eV without RPBE)", "signs": "agree"}, "rates": {"about": "By transition-state theory, at kT/h over the highest in free energy of the top and the two sides, with no tunnelling, diffusion or count of equivalent paths. Where two fragments meet, a constant is per site, and is to be multiplied by both coverages. The adsorbate's atoms vibrate harmonically on a rigid slab, with imaginary modes and those under 50 cm⁻¹ raised to that, which understates the entropy of what is loosely bound.", "°C": [200, 300, 400], "forward": {"rev-vdW-DF2_zero_point_change_to_the_top_eV": -0.04, "rev-vdW-DF2_prefactor_over_the_top_at_300_°C_per_s": "2.0e+13", "log10_rate_constant_per_s": {"rev-vdW-DF2": [1.5, 3.6, 5.1], "r²SCAN+rVV10": [0.5, 2.8, 4.4], "optB88-vdW": [1.2, 3.4, 4.9], "RPBE": [3.1, 4.9, 6.2], "range": [2.6, 2.1, 1.8], "range_without_RPBE": [1.0, 0.8, 0.7]}}, "backward": {"rev-vdW-DF2_zero_point_change_to_the_top_eV": -0.01, "rev-vdW-DF2_prefactor_over_the_top_at_300_°C_per_s": "3.1e+12", "log10_rate_constant_per_s": {"rev-vdW-DF2": [6.7, 7.7, 8.4], "r²SCAN+rVV10": [5.9, 7.1, 7.9], "optB88-vdW": [7.1, 8.1, 8.8], "RPBE": [6.1, 7.2, 8.0], "range": [1.2, 1.0, 0.9], "range_without_RPBE": [1.2, 1.0, 0.9]}}}, "in_rev-vdW-DF2": {"apart": {"Al(acac)(CH3)*": "Al to 2 Rh; C to 1 Rh (×2); O to 1 Rh (×2); C to 2 Rh", "Al(CH3)*": "Al to 4 Rh", "acac*": "C to 1 Rh (×2); O to 1 Rh (×2); C to 2 Rh"}, "along_the_path": {"before": {"eV_against_the_top_on_the_structures_mesh": -1.14, "parting_Al1–O19_Å": 1.86, "bonded": "Al to 2 Rh; C to 1 Rh (×2); O to 1 Rh (×2); C to 2 Rh"}, "top": {"eV_against_the_top_on_the_structures_mesh": 0.0, "parting_Al1–O19_Å": 3.57, "bonded": "Al to 2 Rh; C to 1 Rh (×2); O to 1 Rh (×2); C to 2 Rh"}, "after": {"eV_against_the_top_on_the_structures_mesh": -0.55, "parting_Al1–O19_Å": 4.82, "bonded": "Al to 4 Rh; C to 1 Rh (×2); O to 1 Rh (×2); C to 2 Rh"}}, "at_the_top": {"bonds_to_the_slab_Å": {"Al1–Rh(s)": [2.4, 2.4], "C10–Rh(s)": [2.17], "O11–Rh(s)": [2.02], "C12–Rh(s)": [2.35, 2.35], "C14–Rh(s)": [2.17], "O19–Rh(s)": [2.02]}, "own_bonds_Å": {"Al1–C2": 1.95, "C6–C10": 1.51, "C10–O11": 1.33, "C10–C12": 1.47, "C12–C14": 1.47, "C14–C15": 1.51, "C14–O19": 1.33}, "bader_charge_e": 0.46, "bader_charges_e": {"Al1": 1.88, "C2": -0.73, "C6": 0.02, "C10": 0.6, "O11": -1.0, "C12": -0.14, "C14": 0.6, "C15": 0.02, "O19": -1.0}, "work_function_eV": {"clean": 5.37, "with_it": 4.59}, "d_band_centre_of_the_bonded_atoms_when_clean_eV": -1.69, "largest_move_of_a_slab_atom_Å": 0.11, "wavenumbers_cm-1": "80i 44 76 80 88 98 125 141 163 177 206 212 213 254 262 303 308 369 413 448 533 581 599 627 634 649 801 843 880 951 970 980 983 1107 1148 1150 1218 1240 1332 1336 1348 1390 1392 1401 1403 1412 1413 2900 2900 2939 2954 2954 3021 3021 3023 3027 3050", "structure_Å": "Al1 0.00 0.00 1.95; C2 -0.13 0.00 3.90; H3 0.31 0.91 4.33; H4 0.37 -0.88 4.34; H5 -1.20 -0.04 4.17; C6 -5.26 -2.36 2.97; H7 -4.92 -2.22 4.02; H8 -6.36 -2.31 2.94; H9 -4.93 -3.36 2.65; C10 -4.61 -1.30 2.10; O11 -3.29 -1.39 2.02; C12 -5.30 0.00 1.99; H13 -6.31 0.00 2.41; C14 -4.61 1.30 2.10; C15 -5.26 2.36 2.97; H16 -4.92 2.22 4.02; H17 -6.35 2.31 2.94; H18 -4.93 3.36 2.65; O19 -3.29 1.39 2.02; Rh(s) -0.01 1.37 -0.02; Rh(s) -0.01 -1.36 -0.02; Rh(s) -5.42 -1.38 0.09; Rh(s) -2.69 -1.38 0.09; Rh(s) -5.42 1.38 0.09; Rh(s) -2.69 1.38 0.09"}}, "run_times": ["a search for a fragment's poses with the learned potential PET-MAD (99 atoms): 834 s on 16 vCPUs (Intel Xeon).", "a search for a step's saddles with the learned potential PET-MAD (99 atoms): 2,126 s on 16 vCPUs (AMD EPYC).", "rev-vdW-DF2 search for a saddle and its ends in our DFT code, with the learned potential PET-MAD choosing the steps, 2 runs (99 atoms): 1,050 to 1,072 s each on 16 vCPUs (AMD EPYC, Intel Xeon).", "rev-vdW-DF2 relaxation of a slab in our DFT code (80 atoms): 67 s on 16 vCPUs (Intel Xeon).", "rev-vdW-DF2 single point on a slab in our DFT code, with a search for lower electronic states, 3 runs (80 to 99 atoms): 36 to 509 s each on 16 vCPUs (AMD EPYC).", "r²SCAN+rVV10 single point on a slab in our DFT code, with a search for lower electronic states, 2 runs (80 to 99 atoms): 157 to 281 s each on 16 vCPUs (AMD EPYC).", "optB88-vdW single point on a slab in our DFT code, with a search for lower electronic states, 2 runs (80 to 99 atoms): 105 to 129 s each on 16 vCPUs (Intel Xeon).", "RPBE single point on a slab in our DFT code, with a search for lower electronic states, 2 runs (80 to 99 atoms): 153 to 191 s each on 16 vCPUs (Intel Xeon).", "searches for saddles and their ends with a learned potential, and not DFT (99 atoms): 16 s on one shared H100.", "rev-vdW-DF2 force constants of an adsorbate by finite differences in our DFT code, 4 runs (99 atoms): 570 to 1,224 s each on 16 vCPUs (AMD EPYC)."]}